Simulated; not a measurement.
{"formula": "ZrCo2Al5", "space_group": "I4/mmm", "property": "orbital make-up of the electronic states", "method": {"name": "r²SCAN, with Löwdin's projections of the states", "program": "our DFT code", "known_error": "In our tests on 61 crystals, our DFT code and VASP agreed within 0.05 eV on a centre and 1 point on a share nine times in ten, but another choice of orbitals often changes a share by 10 to 60% of itself, and typically moves a centre by 0.1 eV, or by 0.3 for an early metal's d and 0.7 for a metal's p."}, "notes": ["Our DFT code projects the states on free atoms' orbitals, made orthogonal by Löwdin's method, and our own script averages over energy, so counts and shares are approximate.", "A shell's centre is the mean energy of the middle 80% of its filled states, over all its element's atoms, and its marks are the means around their 10% and 90% points. Its count includes its share of the bonds, so a formally empty shell has one too.", "Energies are from the Fermi level, and states are counted down to −12 eV, or −17 for Zr 4d and Al 3p. A shell may have gaps between its marks, so its centre is a mean and needn't be a level. Weight in a distant band can pull a mark far out, and the centre too.", "Densities of states are of both spins, and are converged to about 5%, except beside narrow peaks and in dips. Those at the Fermi level are averaged over about 0.1 eV, so beside a steep edge they take in its tail.", "The rest of the states lies in shells that aren't named, such as most elements' outer s, or in no orbital, as between the atoms. Most metals' empty p shells aren't projected on, so their neighbours' counts and shares take in part of that weight.", "The remaining notes are on the crystal's structure and ground state.", "r²SCAN puts the magnetic metals Cr, Fe and Co too low in energy beside many of their compounds, so one that has been made can seem unstable, most of all where that element is among its competing phases."], "caution": "The crystal's structure or ground state is in some doubt; see the notes after the results.", "values": {"filled_shells": {"Zr 4d": {"electrons_per_atom": 3.5, "centre_eV": -2.13, "lower_mark_eV": -5.3, "upper_mark_eV": -0.4}, "Co 3d": {"electrons_per_atom": 8.1, "centre_eV": -1.83, "lower_mark_eV": -3.7, "upper_mark_eV": -0.7}, "Al 3p": {"electrons_per_atom": 2.2, "centre_eV": -3.74, "lower_mark_eV": -7.7, "upper_mark_eV": -1.0}}, "states_at_the_fermi_level_per_eV_per_atom": 0.4, "mean_states_per_eV_per_atom_in_ranges_from_the_fermi_level": {"−1.5 to 0 eV": 0.88, "−0.3 to 0 eV": 0.45, "0 to 0.3 eV": 0.34, "0 to 1.5 eV": 0.31}, "shares_at_the_fermi_level_percent": {"Co 3d": 42, "Zr 4d": 26, "Al 3p": 24, "the rest": 8}, "states_at_the_fermi_level_per_eV_per_atom_of_its_element": {"Zr 4d": 0.81, "Co 3d": 0.67, "Al 3p": 0.15}}, "structure": {"cell": {"a": 3.959, "c": 14.611}, "sites": [["Zr", "2a", 0, 0, 0], ["Co", "4e", 0, 0, 0.2408], ["Al", "2b", 0, 0, 0.5], ["Al", "8g", 0, 0.5, 0.1509]], "relaxed_in": "r²SCAN", "starting_structure": "a calculated one, made by putting other elements into a structure from the Materials Project or the Crystallography Open Database and relaxing it with the learned potential PET-OMat"}, "ground_state": {"method": "r²SCAN", "program": "our DFT code", "energy_above_hull_meV_per_atom": 14, "magnetic_order": "ferromagnetic", "kind_of_order_is_decided_in_this_method": false}, "notes_on_the_results": {"notes": ["Within 1.5 eV of the Fermi level the density of states, per eV and atom and averaged over about 0.1 eV, is highest (1.61) at −1.35 eV. It stays above half of that from −2.93 to −0.78 eV, which reaches beyond those 1.5 eV. Within 1.5 eV of the Fermi level it is lowest (0.21) at +0.75 eV.", "The remaining notes are on the crystal's structure and ground state.", "The magnetic order is undecided, since the lowest states are too close to rank with confidence. DFT often gives a metal weak moments that the real one lacks, so this one's may not be real."]}, "run_times": {"this_property": ["Our DFT code, r²SCAN single point with density of states (8 atoms, 9×9×9 k-mesh, 17×17×17 k-mesh for the density of states, spin-polarised): 33 s on 16 vCPUs (AMD EPYC)."]}}